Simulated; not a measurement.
{"formula": "CdZnS2", "space_group": "I-42d", "property": "Pockels effect", "method": {"name": "r²SCAN perturbation theory for χ⁽²⁾, the Raman tensors, the Born charges and the vibrations at Γ, in a clamped cell at 0 K and at low optical frequency", "program": "The DFT code, with our own scripts for combining those by Veithen, Gonze and Ghosez's formula", "known_error": "In our tests on ten bulk crystals with gaps over 1.5 eV in r²SCAN, a main entry was typically 16% from the measured one and 0.6 to 1.3 times it, but three or four times off against films of AlN and GaN, and other entries were rougher."}, "notes": ["r is in Voigt's notation, with x, y and z along a, b and c. Symmetry gives the entries that aren't listed, and all change sign in the inverted crystal.", "Each largest value is over all polarisations of the light and directions of the field. The field's sense, which isn't given, is the one that makes r positive, and its parts' signs follow that.", "A field E changes the refractive index n by −n³rE/2.", "The remaining notes are on the crystal's structure and ground state.", "The gap in r²SCAN is typically 20 to 30% too narrow, by our tests."], "structure": {"cell": {"a": 5.661, "c": 11.116}, "sites": [["Cd", "4a", 0, 0, 0], ["Zn", "4b", 0, 0, 0.5], ["S", "8d", 0.2803, 0.25, 0.125]], "relaxed_in": "r²SCAN", "starting_structure": "a calculated one from the Alexandria database"}, "values": {"largest_r_pm_per_V": 2.98, "largest_n3r_pm_per_V": 38.4, "largest_n3r_over_the_permittivity_along_the_field_pm_per_V": 4.28, "of_the_largest_r": {"light_polarised": "at θ = 57° from z and φ = 45° from x", "field": "at θ = 50° from z and φ = 45° from x", "electrons_part_pm_per_V": 2.0, "ions_part_pm_per_V": 0.98, "clamped_permittivity_along_the_field": 8.98, "vibrations_that_give_most": [{"frequency_cm-1": 250, "part_pm_per_V": 0.44, "kinetic_energy": "72% on S and 18% on Zn"}, {"frequency_cm-1": 243, "part_pm_per_V": 0.24, "kinetic_energy": "74% on S, 15% on Zn and 11% on Cd"}, {"frequency_cm-1": 80, "part_pm_per_V": 0.13, "kinetic_energy": "47% on Zn, 42% on Cd and 12% on S"}]}, "r_pm_per_V": {"r63": -2.7, "r41": -2.51}, "electrons_parts_pm_per_V": {"r63": -1.72, "r41": -1.74}, "ions_parts_pm_per_V": {"r63": -0.98, "r41": -0.77}, "refractive_indices_for_light_polarised": {"across c": 2.35, "along c": 2.331}}, "ground_state": {"method": "r²SCAN", "program": "dft", "energy_above_hull_meV_per_atom": 8, "magnetic_order": "none"}, "notes_on_the_results": {"notes": ["The electrons' response keeps r²SCAN's own gap, which is about 2.0 eV on its k-mesh, though a mesh can miss the band edges. The cell is clamped, as above its acoustic resonances, so the part that a piezoelectric strain adds is left out.", "The product n³r is largest for about the same light and field as r.", "The ratio of n³r to the clamped permittivity along the field is largest for about the same light and field as r."]}, "run_times": {"this_property": ["r²SCAN DFPT Raman tensors and χ⁽²⁾ with their ground state (8 atoms, 4×4×4 k-mesh, 7×7×7 k-mesh for the density and further k-points of its own for the field's response): 2.3 min on 16 vCPUs (AMD EPYC).", "r²SCAN DFPT Γ-point phonons, permittivity and Born charges with their ground state (8 atoms, 75 k-points, further k-points of its own for the field's response): 26 s on 16 vCPUs (AMD EPYC).", "Together these used 44 vCPU-minutes."]}}